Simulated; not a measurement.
{"formula": "Ca3Fe3SbSi2O14", "space_group": "P321", "property": "Raman spectrum", "method": {"name": "harmonic modes at Γ, from force constants by displacements in r²SCAN+U, and Born charges and Raman tensors by perturbation theory in PBEsol, with Placzek's formula for a powder's areas at 532 nm and 300 K, off resonance", "program": "The DFT code, with our own scripts for the modes, their symmetries and their areas", "known_error": "In our tests on 11 magnets with a gap, ten of them with a U, half of 62 measured Raman lines were met within 1.2%, and nine in ten within 3.8%."}, "notes": ["Strongest means of largest area. Widths aren't calculated, and a narrow line may stand taller.", "At third order the DFT code takes a magnet only in a GGA without a U, whose gap is usually far too narrow, and the response may then be several times too large. So the lines' areas, the permittivity and any longitudinal frequency are unsettled, and nothing that rests on them counts as a value.", "Only a few kinds of bond are examined in naming a mode's motion, so it may also stretch others.", "The magnetic order has less symmetry than the atoms, and the modes are averaged over its domains, so any splitting that it causes is left out.", "Scattering by magnons is left out.", "The values leave out spin–orbit coupling.", "The remaining notes are on the crystal's structure and ground state.", "In our tests on oxides, the gap in r²SCAN with a U missed measured ones by 0.5 eV on average, and was about as often too wide as too narrow.", "r²SCAN+U can choose the wrong magnetic order, or give one to a crystal that really has none."], "caution": "Some of these results are doubtful; see the notes after them.", "values": {"lines_allowed_by_symmetry": 32, "strongest_line_cm-1": null, "strongest_line_percent_of_area": null, "strongest_line_efficiency_1e-9_per_cm_per_sr": null, "total_efficiency_1e-9_per_cm_per_sr": null, "lines": [{"frequency_cm-1": 24, "symmetry": "E", "area_percent_of_strongest": null, "kinetic_energy_and_motion": "Ca 65%, O 28%"}, {"frequency_cm-1": 87, "symmetry": "E", "area_percent_of_strongest": null, "kinetic_energy_and_motion": "Fe 50%, O 34%"}, {"frequency_cm-1": 129, "symmetry": "E", "area_percent_of_strongest": null, "kinetic_energy_and_motion": "O 42%, Ca 30%, Fe 27%"}, {"frequency_cm-1": 153, "symmetry": "E", "area_percent_of_strongest": null, "kinetic_energy_and_motion": "O 43%, Sb 22%, Ca 18%"}, {"frequency_cm-1": 155, "symmetry": "A1", "area_percent_of_strongest": null, "kinetic_energy_and_motion": "O 33%, Ca 30%, Fe 26%"}, {"frequency_cm-1": 156, "symmetry": "E", "area_percent_of_strongest": null, "kinetic_energy_and_motion": "O 62%"}, {"frequency_cm-1": 187, "symmetry": "A1", "area_percent_of_strongest": null, "kinetic_energy_and_motion": "O 72%"}, {"frequency_cm-1": 211, "symmetry": "E", "area_percent_of_strongest": null, "kinetic_energy_and_motion": "O 46%, Ca 36%"}, {"frequency_cm-1": 220, "symmetry": "A1", "area_percent_of_strongest": null, "kinetic_energy_and_motion": "O 59%, Ca 33%"}, {"frequency_cm-1": 224, "symmetry": "E", "area_percent_of_strongest": null, "kinetic_energy_and_motion": "Ca 62%, O 32%"}, {"frequency_cm-1": 245, "symmetry": "E", "area_percent_of_strongest": null, "kinetic_energy_and_motion": "Fe 62%, O 22%"}, {"frequency_cm-1": 256, "symmetry": "A1", "area_percent_of_strongest": null, "kinetic_energy_and_motion": "O 55%, Ca 32%"}, {"frequency_cm-1": 270, "symmetry": "E", "area_percent_of_strongest": null, "kinetic_energy_and_motion": "O 74%, Fe 25%"}, {"frequency_cm-1": 296, "symmetry": "E", "area_percent_of_strongest": null, "kinetic_energy_and_motion": "O 51%, Ca 25%, Sb 16%"}, {"frequency_cm-1": 306, "symmetry": "E", "area_percent_of_strongest": null, "kinetic_energy_and_motion": "O 77%"}, {"frequency_cm-1": 328, "symmetry": "E", "area_percent_of_strongest": null, "kinetic_energy_and_motion": "O 77%"}, {"frequency_cm-1": 355, "symmetry": "A1", "area_percent_of_strongest": null, "kinetic_energy_and_motion": "O 52%, Fe 41%"}, {"frequency_cm-1": 437, "symmetry": "E", "area_percent_of_strongest": null, "kinetic_energy_and_motion": "O 77%, Si 16%; bends SiO₄ groups"}, {"frequency_cm-1": 449, "symmetry": "E", "area_percent_of_strongest": null, "kinetic_energy_and_motion": "O 84%; bends SiO₄ groups"}, {"frequency_cm-1": 489, "symmetry": "E", "area_percent_of_strongest": null, "kinetic_energy_and_motion": "O 95%"}, {"frequency_cm-1": 534, "symmetry": "E", "area_percent_of_strongest": null, "kinetic_energy_and_motion": "O 77%"}, {"frequency_cm-1": 553, "symmetry": "E", "area_percent_of_strongest": null, "kinetic_energy_and_motion": "O 66%, Si 22%; bends SiO₄ groups"}, {"frequency_cm-1": 562, "symmetry": "A1", "area_percent_of_strongest": null, "kinetic_energy_and_motion": "O 97%"}, {"frequency_cm-1": 592, "symmetry": "E", "area_percent_of_strongest": null, "kinetic_energy_and_motion": "O 82%; stretches Fe–O"}, {"frequency_cm-1": 612, "symmetry": "A1", "area_percent_of_strongest": null, "kinetic_energy_and_motion": "O 81%; bends SiO₄ groups"}, {"frequency_cm-1": 627, "symmetry": "E", "area_percent_of_strongest": null, "kinetic_energy_and_motion": "O 81%; stretches Fe–O"}, {"frequency_cm-1": 696, "symmetry": "E", "area_percent_of_strongest": null, "kinetic_energy_and_motion": "O 91%; stretches Fe–O"}, {"frequency_cm-1": 734, "symmetry": "A1", "area_percent_of_strongest": null, "kinetic_energy_and_motion": "O 97%; stretches Sb–O and Fe–O"}, {"frequency_cm-1": 849, "symmetry": "E", "area_percent_of_strongest": null, "kinetic_energy_and_motion": "O 62%, Si 38%; stretches Si–O antisymmetrically"}, {"frequency_cm-1": 873, "symmetry": "A1", "area_percent_of_strongest": null, "kinetic_energy_and_motion": "O 97%; stretches Si–O symmetrically"}, {"frequency_cm-1": 905, "symmetry": "E", "area_percent_of_strongest": null, "kinetic_energy_and_motion": "O 64%, Si 35%; stretches Si–O antisymmetrically"}, {"frequency_cm-1": 983, "symmetry": "A1", "area_percent_of_strongest": null, "kinetic_energy_and_motion": "O 56%, Si 44%; stretches Si–O antisymmetrically"}], "optical_modes_by_where_symmetry_allows_them": {"Raman": "10A1", "infrared": "12A2", "Raman and infrared": "22E"}, "mean_electronic_permittivity_in_PBEsol": null}, "structure": {"cell": {"a": 8.125, "c": 5.078}, "sites": [["Ca", "3e", 0.4268, 0, 0], ["Fe", "3f", 0.7499, 0, 0.5], ["Sb", "1a", 0, 0, 0], ["Si", "2d", "1/3", "2/3", 0.4467], ["O", "2d", "1/3", "2/3", 0.762], ["O", "6g", 0.0784, 0.2227, 0.7673], ["O", "6g", 0.1548, 0.6766, 0.3099]], "relaxed_in": "r²SCAN+U (U = 2.5 eV on Fe)", "starting_structure": "a calculated one from the Materials Cloud three-dimensional crystals database, as copied in the data set Massive Atomic Diversity"}, "ground_state": {"method": "r²SCAN+U", "program": "dft", "energy_above_hull_meV_per_atom": 42, "magnetic_order": "ferrimagnetic", "kind_of_order_is_decided_in_this_method": false}, "notes_on_the_results": {"notes": ["Its lines under 50 cm⁻¹ aren't counted among the strongest, in the shares or in the efficiencies. They lie close to the laser's own line, and their areas go nearly as the inverse square of an unsure frequency. As calculated, and in percent of the strongest line above 50 cm⁻¹, the area is 29 at 24 cm⁻¹.", "By the unsettled areas, the line of largest area above 50 cm⁻¹, at 612 cm⁻¹ and of symmetry A1, has an efficiency of 189 × 10⁻⁹ per cm and steradian, and 12% of the area of all the transverse lines above 50 cm⁻¹. Together, they have 1526 × 10⁻⁹ per cm and steradian.", "The line at 562 cm⁻¹ is 82% as strong as the strongest, so a small error could make them change places.", "In the vibration at 612 cm⁻¹, with the largest move of an atom taken as 0.1 Å, the first-order changes of length include +0.01 to +0.05 Å for Si–O (1.60 to 1.65 Å long, and changing most at 1.65), 0.00 to +0.08 Å for Fe–O (1.88 to 1.90 Å long, and changing most at 1.90), +0.02 Å for Sb–O (1.98 Å long) and −0.08 to −0.03 Å for Ca–O (2.37 to 2.70 Å long, and changing most at 2.37).", "For the three strongest lines above 50 cm⁻¹ by the unsettled areas, the sites with at least 15% of the kinetic energy are: O3 (64%) in the A1 line at 612 cm⁻¹; O2 (94%) in the A1 line at 562 cm⁻¹; Fe (50%) and O3 (16%) in the E line at 87 cm⁻¹. An element's sites are numbered in the structure's order.", "With a least direct gap of only 1.27 eV in PBEsol, the Raman strengths are rough, and in our test a gap of 1.2 eV gave ZnO the wrong strongest line. They grow fast as a gap narrows, so any error in the gap shows in them, and a laser of 2.33 eV that is near the real gap, or above it, gives other strengths, by resonance.", "The lowest frequency is too near zero to tell whether the crystal would distort, since for such a vibration a real one under 60 cm⁻¹ can't be told from an imaginary one.", "Polar modes are given at their transverse frequencies, with only the Raman area that is scattered within about 15 cm⁻¹ of those. Their longitudinal and oblique waves scatter at other frequencies, up to 1005 cm⁻¹, and are left out of the lines, the total and the shares.", "An imaginary mode, A2 at 15i cm⁻¹, isn't Raman-active, and so isn't among the lines.", "Its harmonic spectrum, by frozen waves, has a mode of 38i cm⁻¹ at A, so the crystal may distort at 0 K, and all of this is for the undistorted structure.", "The remaining notes are on the crystal's structure and ground state.", "The magnetic order is undecided, since most of the net moment is that of Fe spins, alone or in chains or layers, on which the other spins' couplings largely cancel, and no order was obtained that differs only in that these alternate.", "A non-collinear magnetic order, of which none was calculated, is likely to be lower."]}, "run_times": {"this_property": ["r²SCAN+U finite-difference Γ-point phonons with their ground state (23 atoms, 36 k-points, spin-polarised): 24 min on 16 vCPUs (AMD EPYC).", "PBEsol single point, 2 runs (23 atoms, 36 k-points, spin-polarised): 26 to 30 s each on 4 vCPUs (AMD EPYC).", "PBEsol single point (23 atoms, 180 k-points, spin-polarised): 29 s on 16 vCPUs (AMD EPYC).", "PBEsol DFPT Raman tensors and χ⁽²⁾ with their ground state (23 atoms, 45 k-points, 96-point k-mesh for the field's response in a reduced basis, spin-polarised): 38 min on 16 vCPUs (AMD EPYC).", "PBEsol DFPT permittivity and Born charges with their ground state (23 atoms, 36 k-points, further k-points of its own for the field's response, spin-polarised): 65 s on 16 vCPUs (AMD EPYC).", "PBEsol single point with band energies, 2 runs (23 atoms, 180 k-points, spin-polarised): 52 s (bands at 75 k-points) and 58 s (bands at 103 k-points) on 16 vCPUs (AMD EPYC).", "Together these used 17 vCPU-hours."]}}